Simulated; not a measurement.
{"formula": "SrPbBr2F2", "space_group": "P4mm", "property": "Bader charges", "method": {"name": "r²SCAN, with Bader's analysis of the density", "program": "our DFT code", "known_error": "In our tests on over 100 crystals, our DFT code's and VASP's mean charges of an element differed by 0.01 e in the median, and by about 0.3 e at most, in perchlorates, where our DFT code's match a calculation with all the electrons."}, "notes": ["Sites are numbered by element in the order of the structure's list, and are given only where an element's atoms differ by 0.05 e or more.", "A Bader charge is not an oxidation state: in a salt it's usually smaller, and in an alloy it also counts how the atoms share the space.", "Our own script averages the atoms' charges, and gives any maximum of the density on a bond between two like atoms of a non-metal or metalloid to those atoms.", "The values leave out spin–orbit coupling.", "The remaining notes are on the crystal's structure and ground state.", "Without spin–orbit coupling, the gap in r²SCAN of a halide of Tl or Pb is typically about 10% too narrow.", "With spin–orbit coupling a gap in r²SCAN is usually too narrow, so it needn't be nearer the real one than the gap without."], "structure": {"cell": {"a": 4.204, "c": 7.543}, "sites": [["Sr", "1a", 0, 0, 0], ["Pb", "1b", 0.5, 0.5, 0.373], ["Br", "1a", 0, 0, 0.5296], ["Br", "1b", 0.5, 0.5, 0.8322], ["F", "2c", 0.5, 0, 0.1784]], "relaxed_in": "r²SCAN", "starting_structure": "a calculated one from the Open Quantum Materials Database"}, "values": {"mean_charges_e": {"Sr": 1.67, "Pb": 1.45, "Br": -0.72, "F": -0.84}, "charges_of_unlike_sites_e": {"Br1": -0.67, "Br2": -0.78}, "mean_basin_volumes_Å3": {"Sr": 17.4, "Pb": 21.5, "Br": 33.7, "F": 13.5}}, "ground_state": {"method": "r²SCAN", "program": "our DFT code", "energy_above_hull_meV_per_atom": 30, "magnetic_order": "none"}, "run_times": {"this_property": ["Our DFT code, r²SCAN single point with Bader charges (6 atoms, 294 k-points): 9 s on 4 vCPUs (Intel Xeon)."]}}